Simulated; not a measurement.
{"formula": "KLiNd2Mo4O16", "space_group": "C2/c", "property": "relaxed structure and formation energy", "method": {"name": "r²SCAN", "program": "our DFT code", "known_error": "On compounds of trivalent lanthanides with 4f in the core in our tests, it missed measured volumes by 1.5% and five formation enthalpies by 0.1 eV per atom on average. Its competing phases and elements may have used any of our builds. Put on one zero, their energies agreed within 0.13 meV per atom in nine of ten, but about one magnetic run in fifty ended in another state."}, "notes": ["A learned potential took the relaxation's first steps, and DFT finished it. No distortion of lower symmetry was looked for, except any that an order of spins or orbitals brings, so the crystal may be unstable against one.", "The hull is built from a list of measured and predicted phases of these elements, in the same method. Most of those were relaxed by a learned potential and then loosely by DFT, which in a few left the potential's cell as it was.", "A label such as Mo1 counts that element's sites, in the structure's order.", "Our list of phases has no other structure of this formula, so none was compared.", "Nd is calculated as trivalent, with its 4f electrons held in the core, so their moment and levels are left out. Its PAW file is pslibrary's, regenerated with an added f projector that was set by agreement with VASP.", "Holding 4f in the core leaves false steps in formation energy from one lanthanide to the next. In our tests against measurement, and relative to La₂O₃, the sesquioxides in plain r²SCAN are bound too weakly by 0.4 eV for each Pr, 0.25 for Nd and 0.1 for Sm, and too strongly by up to 0.1 for Tb to Er and 0.2 for Tm. Gd's and Lu's, with 4f in the valence, are 0.15 and 0.2 too weak on that scale. The steps are smaller in alloys. The energy above the hull mostly cancels these steps. A frozen 4f shell overstates the lanthanides' contraction. In our r²SCAN tests against measured cells, insulators' volumes were typically 2% too large with Pr or Nd and 1 to 2% too small with Dy to Tm, against 0.5% too large with Y, La or Lu.", "The gap in r²SCAN is usually too narrow, but the 4f levels that are left out, above all Pr's and Tb's, can really lie inside a wide gap, and make the real one narrower still."], "values": {"formation_energy_eV_per_atom": -2.613, "energy_above_hull_meV_per_atom": 0, "band_gap_eV": 3.71, "gap_is_direct": false, "least_direct_gap_eV": 3.74, "density_g_per_cm3": 4.85, "volume_Å3_per_atom": 13.89, "magnetic_order_without_4f_moments": "none", "dimensions_of_bonding": 3, "is_polar": false, "nearest_neighbours_Å": {"Mo–O": 1.73, "Li–O": 2.01, "Nd–O": 2.37, "K–O": 2.73}, "neighbours": {"K": "10 O (4 at 2.73, 4 at 3.09 and 2 at 3.14 Å)", "Li": "6 O (2 at 2.01, 2 at 2.06 and 2 at 2.59 Å)", "Nd": "8 O at 2.37 to 2.54 Å [NdO₈ triangular dodecahedron]", "Mo1 and Mo2": "4 O at 1.73 to 1.84 Å [MoO₄ tetrahedron, angles 104 to 118°]", "O1": "1 Mo at 1.73 Å, 1 Li at 2.01 Å and 1 K at 3.09 Å", "O2": "1 Mo at 1.74 Å, 1 Li at 2.59 Å and 1 K at 2.73 Å", "O3, O4 and O8": "1 Mo at 1.81 to 1.84 Å and 2 Nd at 2.43 to 2.54 Å", "O5 and O7": "1 Mo at 1.76 to 1.78 Å, 1 Nd at 2.37 to 2.45 Å and 1 K at 3.09 to 3.14 Å", "O6": "1 Mo at 1.74 Å, 1 Li at 2.06 Å and 1 K at 2.73 Å"}, "shortest_distances_of_other_pairs_Å": {"Li–Mo": 3.28, "K–Li": 3.6, "Nd–Mo": 3.68, "Mo–Mo": 3.75, "Nd–Nd": 3.94}, "lowest_mixture_of_other_formulas": [{"formula": "KNdMo2O8", "space_group": "C2/c", "share_of_atoms": 0.5, "formation_energy_eV_per_atom": -2.606, "structure_is_from": "the Materials Project"}, {"formula": "Nd2Mo3O12", "space_group": "C2/c", "share_of_atoms": 0.354, "formation_energy_eV_per_atom": -2.709, "structure_is_from": "the Materials Project"}, {"formula": "Li2MoO4", "space_group": "R-3", "share_of_atoms": 0.146, "formation_energy_eV_per_atom": -2.323, "structure_is_from": "the Materials Project"}], "energy_above_that_mixture_meV_per_atom": -12}, "measured": ["Measured: volume 13.83 Å³/atom (diffraction)."], "structure": {"cell": {"a": 5.319, "b": 12.883, "c": 19.481, "beta": 92.83}, "sites": [["K", "4e", 0, 0.0334, 0.25], ["Li", "4e", 0, 0.3129, 0.25], ["Nd", "8f", 0.0007, 0.1466, 0.4659], ["Mo", "8f", 0.0087, 0.2545, 0.6514], ["Mo", "8f", 0.0136, 0.4382, 0.0939], ["O", "8f", 0.1104, 0.4072, 0.3283], ["O", "8f", 0.1303, 0.1383, 0.8257], ["O", "8f", 0.1509, 0.3334, 0.0446], ["O", "8f", 0.1661, 0.2389, 0.57], ["O", "8f", 0.223, 0.4566, 0.6039], ["O", "8f", 0.2311, 0.2921, 0.7153], ["O", "8f", 0.2386, 0.3465, 0.8638], ["O", "8f", 0.246, 0.0193, 0.5396]], "relaxed_in": "r²SCAN", "before_relaxation": {"source": "a calculated one from the Materials Project", "space_group": "C2/c", "cell": {"a": 5.408, "b": 13.055, "c": 19.922, "beta": 93.4}, "sites": [["K", "4e", 0, 0.0321, 0.25], ["Li", "4e", 0, 0.3103, 0.25], ["Nd", "8f", 0.0006, 0.1468, 0.4665], ["Mo", "8f", 0.0134, 0.2552, 0.6491], ["Mo", "8f", 0.0153, 0.4377, 0.0925], ["O", "8f", 0.0983, 0.406, 0.3291], ["O", "8f", 0.1187, 0.1381, 0.8274], ["O", "8f", 0.1532, 0.3336, 0.043], ["O", "8f", 0.171, 0.2393, 0.5685], ["O", "8f", 0.2225, 0.4556, 0.6013], ["O", "8f", 0.233, 0.2946, 0.7136], ["O", "8f", 0.2403, 0.345, 0.866], ["O", "8f", 0.2411, 0.02, 0.5401]]}}, "notes_on_the_results": {"notes": ["Through its 6 O, Li shares corners with 6 Mo. Through its 8 O, Nd shares edges with 3 Nd, and corners with 8 Mo. Through its 4 O, Mo1 shares corners with 2 Li and 3 Nd. Through its 4 O, Mo2 shares corners with 1 Li and 5 Nd. That count leaves out K.", "The formation energy is relative to bcc K, bcc Li, double hcp Nd, bcc Mo and O₂ molecules.", "The relaxed crystal is itself among the listed phases, one from the Materials Project, and the Materials Project or the COD lists a sample in its space group.", "No moments survive from a start with parallel spins.", "The band gap is indirect, from the zone-boundary point k = (0, 1, 0) to Γ. The least direct gap lies at Γ. Here k is in the reciprocal axes of the conventional cell."]}, "run_times": {"relaxation_and_ground_state": ["The learned potential PET-OMat, first guess at the structure, which DFT may not use (48 atoms): 12 s on 4 vCPUs (Intel Xeon).", "Our DFT code, r²SCAN single point, 2 runs (48 atoms): 20 s (75 k-points) and 28 s (20 k-points, spin-polarised) on 16 vCPUs (AMD EPYC).", "Our DFT code, r²SCAN relaxation (48 atoms, 20 k-points, 7 steps): 29 s on 16 vCPUs (AMD EPYC).", "Our DFT code, r²SCAN single point with band energies, 4 runs (48 atoms, 24 k-points): from 13 s (bands at 8 k-points) to 32 s (bands at 50 k-points) on 16 vCPUs (AMD EPYC), summing to 82 s.", "Together these used 43 vCPU-minutes."]}}